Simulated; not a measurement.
{"material": "amorphous Hf₀.₇Sc₀.₃O₁.₈₅ on 4H-SiC", "family": "amorphous insulators on GaN and silicon carbide", "design": {"channel": "4H-SiC", "host": "Hf", "guest": "Sc", "share": 0.3, "nitrogen": 0}, "what": "one periodic stack of amorphous Hf₀.₇Sc₀.₃O₁.₈₅ and 4H-SiC(0001), with two interfaces", "formula": "Hf23Sc10C120H24O73Si120", "method": "Quenched from the melt with the learned potential PET-MAD, and partly relaxed in r²SCAN with the channel's inner planes held. The barriers use this stack's line-up, HSE06 edges for the channel, and dielectric-dependent PBE0 edges for the vibrating glass. The channel is two mirrored halves, whose backs are capped with hydrogen and face each other across a gap.", "check_against_measurements": {"summary": "Barriers for holes were compared with 18 photoemission values from three groups, mostly of simple oxides on GaN. A change of insulator within one group's values was 0.63 eV off, against 1.03 eV for predicting no change, but among the metal oxides alone it was hardly better than predicting no change. Barriers for electrons failed the same check (1.6 eV off, no better than no change), and oxynitrides, the interface's own dipole and the other properties are unchecked.", "properties": {"barrier for holes": {"bar": "missed, with an error in a change of 0.63 eV, where 0.5 was allowed and predicting no change gives 1.03", "least_change_taken_as_resolved": "0.65 eV"}}, "failed": {"barrier for electrons": "an error in a change of 1.63 eV, against a bar of 0.50 and 1.60 for predicting no change"}}, "known_limit": "Against 12 measured cases on GaN and SiC, ten of this method's conduction edges were within about 0.8 eV, as often high as low. MgO's was about 3 eV too low, and that of an oxide of Al and Ti 1.5 eV too high. So a change in the barrier for electrons between insulators was no better than predicting none.", "caveats": ["By our own rule, a cell is partly crystallised if its cations' strongest Bragg peak is over half a perfect crystal's. Glassy ones have 0.15 to 0.4 of it, and some lie between.", "The hybrid's gaps of these glasses can miss those of real films by about 2 eV either way. Silica's is 9.9 eV against a measured 8.9 (Afanas'ev and Stesmans, 2000), and MgO's barriers on GaN are 2.3 eV for holes and 0.1 for electrons, against a measured 1.2 and 2.8 (Supardan and colleagues, 2019)."], "against_photoemission": "This very pair wasn't compared. In the check's HfO₂ on 4H-SiC, the insulator's conduction edge over the channel's valence edge is 0.23 eV above one group's measured value, and the barrier for holes is 0.57 eV above one group's measured value. This design may miss by another amount.", "quench_ps": 13.8, "partly_crystallised": false, "strongest_bragg_peak_of_the_cations": 0.476, "barriers_ev": {"electrons": 0.63, "holes": 2.439}, "r2scan_gap_at_one_k_point_ev": 2.761, "largest_force_left_ev_angstrom": 0.051, "structure_from_learned_potential": {"lattice_angstrom": [[9.228, 5.328, 0.0], [-9.228, 5.328, 0.0], [0.0, 0.0, 43.385]], "sites_fractional": [["Si", 0.0037, 0.5051, 0.6338], ["Si", 0.1704, 0.8401, 0.6324], ["Si", 0.0015, 0.0037, 0.6315], ["Si", 0.1661, 0.3331, 0.6322], ["Si", 0.3373, 0.6726, 0.6316], ["Si", 0.3347, 0.1683, 0.631], ["Si", 0.502, 0.5001, 0.6321], ["Si", 0.665, 0.8307, 0.634], ["Si", 0.5028, 0.005, 0.6297], ["Si", 0.6724, 0.342, 0.6312], ["Si", 0.8376, 0.6719, 0.6306], ["Si", 0.8341, 0.168, 0.6333], ["C", 0.1688, 0.6712, 0.6181], ["C", 0.3348, 0.0022, 0.6163], ["C", 0.1673, 0.1694, 0.6168], ["C", 0.3336, 0.5017, 0.6182], ["C", 0.5032, 0.8365, 0.6172], ["C", 0.5024, 0.3353, 0.6169], ["C", 0.6675, 0.6678, 0.6174], ["C", 0.832, 0.0003, 0.6186], ["C", 0.6712, 0.1724, 0.6174], ["C", 0.8393, 0.5054, 0.6169], ["C", 0.0043, 0.839, 0.6171], ["C", 0.0003, 0.3355, 0.6185], ["Si", 0.1667, 0.6674, 0.5742], ["Si", 0.3331, 1.0, 0.5733], ["Si", 0.1666, 0.1673, 0.5736], ["Si", 0.3331, 0.5001, 0.5741], ["Si", 0.5007, 0.8335, 0.5737], ["Si", 0.5005, 0.3338, 0.5736], ["Si", 0.6665, 0.6669, 0.5739], ["Si", 0.8326, 0.9998, 0.5744], ["Si", 0.6679, 0.1679, 0.5737], ["Si", 0.8346, 0.5008, 0.5737], ["Si", 0.001, 0.8345, 0.5737], ["Si", 0.9997, 0.3337, 0.5743], ["C", 0.1667, 0.5, 0.5592], ["C", 0.3333, 0.8333, 0.5592], ["C", 0.1667, 1.0, 0.5592], ["C", 0.3333, 0.3333, 0.5592], ["C", 0.5, 0.6667, 0.5592], ["C", 0.5, 0.1667, 0.5592], ["C", 0.6667, 0.5, 0.5592], ["C", 0.8333, 0.8333, 0.5592], ["C", 0.6667, 1.0, 0.5592], ["C", 0.8333, 0.3333, 0.5592], ["C", 0.0, 0.6667, 0.5592], ["C", 0.0, 0.1667, 0.5592], ["Si", 0.1667, 0.5, 0.5156], ["Si", 0.3333, 0.8333, 0.5156], ["Si", 0.1667, 1.0, 0.5156], ["Si", 0.3333, 0.3333, 0.5156], ["Si", 0.5, 0.6667, 0.5156], ["Si", 0.5, 0.1667, 0.5156], ["Si", 0.6667, 0.5, 0.5156], ["Si", 0.8333, 0.8333, 0.5156], ["Si", 0.6667, 1.0, 0.5156], ["Si", 0.8333, 0.3333, 0.5156], ["Si", 0.0, 0.6667, 0.5156], ["Si", 0.0, 0.1667, 0.5156], ["C", 0.1667, 0.6667, 0.501], ["C", 0.3333, 0.0, 0.501], ["C", 0.1667, 0.1667, 0.501], ["C", 0.3333, 0.5, 0.501], ["C", 0.5, 0.8333, 0.501], ["C", 0.5, 0.3333, 0.501], ["C", 0.6667, 0.6667, 0.501], ["C", 0.8333, 0.0, 0.501], ["C", 0.6667, 0.1667, 0.501], ["C", 0.8333, 0.5, 0.501], ["C", 0.0, 0.8333, 0.501], ["C", 0.0, 0.3333, 0.501], ["Si", 0.1667, 0.6667, 0.4575], ["Si", 0.3333, 0.0, 0.4575], ["Si", 0.1667, 0.1667, 0.4575], ["Si", 0.3333, 0.5, 0.4575], ["Si", 0.5, 0.8333, 0.4575], ["Si", 0.5, 0.3333, 0.4575], ["Si", 0.6667, 0.6667, 0.4575], ["Si", 0.8333, 0.0, 0.4575], ["Si", 0.6667, 0.1667, 0.4575], ["Si", 0.8333, 0.5, 0.4575], ["Si", 0.0, 0.8333, 0.4575], ["Si", 0.0, 0.3333, 0.4575], ["C", 1.0, 0.5, 0.4432], ["C", 0.1667, 0.8333, 0.4432], ["C", 0.0, 0.0, 0.4432], ["C", 0.1667, 0.3333, 0.4432], ["C", 0.3333, 0.6667, 0.4432], ["C", 0.3333, 0.1667, 0.4432], ["C", 0.5, 0.5, 0.4432], ["C", 0.6667, 0.8333, 0.4432], ["C", 0.5, 1.0, 0.4432], ["C", 0.6667, 0.3333, 0.4432], ["C", 0.8333, 0.6667, 0.4432], ["C", 0.8333, 0.1667, 0.4432], ["Si", 1.0, 0.5, 0.3995], ["Si", 0.1667, 0.8333, 0.3995], ["Si", 0.0, 0.0, 0.3995], ["Si", 0.1667, 0.3333, 0.3995], ["Si", 0.3333, 0.6667, 0.3995], ["Si", 0.3333, 0.1667, 0.3995], ["Si", 0.5, 0.5, 0.3995], ["Si", 0.6667, 0.8333, 0.3995], ["Si", 0.5, 1.0, 0.3995], ["Si", 0.6667, 0.3333, 0.3995], ["Si", 0.8333, 0.6667, 0.3995], ["Si", 0.8333, 0.1667, 0.3995], ["C", 0.1667, 0.6667, 0.385], ["C", 0.3333, 0.0, 0.385], ["C", 0.1667, 0.1667, 0.385], ["C", 0.3333, 0.5, 0.385], ["C", 0.5, 0.8333, 0.385], ["C", 0.5, 0.3333, 0.385], ["C", 0.6667, 0.6667, 0.385], ["C", 0.8333, 0.0, 0.385], ["C", 0.6667, 0.1667, 0.385], ["C", 0.8333, 0.5, 0.385], ["C", 0.0, 0.8333, 0.385], ["C", 0.0, 0.3333, 0.385], ["H", 0.1667, 0.6667, 0.3603], ["H", 0.3333, 0.0, 0.3603], ["H", 0.1667, 0.1667, 0.3603], ["H", 0.3333, 0.5, 0.3603], ["H", 0.5, 0.8333, 0.3603], ["H", 0.5, 0.3333, 0.3603], ["H", 0.6667, 0.6667, 0.3603], ["H", 0.8333, 0.0, 0.3603], ["H", 0.6667, 0.1667, 0.3603], ["H", 0.8333, 0.5, 0.3603], ["H", 0.0, 0.8333, 0.3603], ["H", 0.0, 0.3333, 0.3603], ["Si", 0.9996, 0.5044, 0.9984], ["Si", 0.1633, 0.8331, 0.001], ["Si", 0.9966, 0.9985, 0.0005], ["Si", 0.1629, 0.3279, 0.9997], ["Si", 0.3283, 0.6632, 0.9988], ["Si", 0.3321, 0.1676, 0.0009], ["Si", 0.4955, 0.5013, 0.0008], ["Si", 0.6621, 0.8334, 0.9997], ["Si", 0.4982, 0.0023, 0.001], ["Si", 0.6641, 0.3348, 0.9997], ["Si", 0.8292, 0.6676, 0.9999], ["Si", 0.8317, 0.1649, 0.9994], ["C", 0.1648, 0.6671, 0.0144], ["C", 0.3309, 0.0003, 0.0147], ["C", 0.1642, 0.1644, 0.0148], ["C", 0.3281, 0.4971, 0.0145], ["C", 0.4961, 0.8327, 0.0137], ["C", 0.4983, 0.3348, 0.0149], ["C", 0.6637, 0.6678, 0.0142], ["C", 0.8298, 0.9988, 0.0146], ["C", 0.6668, 0.1686, 0.014], ["C", 0.8317, 0.5012, 0.0135], ["C", 0.9963, 0.8321, 0.0147], ["C", 0.9979, 0.3343, 0.0128], ["Si", 0.1664, 0.6665, 0.0578], ["Si", 0.3329, 0.9999, 0.0583], ["Si", 0.1664, 0.1665, 0.0582], ["Si", 0.3321, 0.4993, 0.0579], ["Si", 0.4992, 0.833, 0.0577], ["Si", 0.4998, 0.3337, 0.0582], ["Si", 0.6663, 0.667, 0.058], ["Si", 0.8325, 0.9997, 0.058], ["Si", 0.6671, 0.1673, 0.0579], ["Si", 0.8333, 0.5003, 0.0576], ["Si", 0.9992, 0.8329, 0.0582], ["Si", 0.9997, 0.3339, 0.0573], ["C", 0.1667, 0.5, 0.0724], ["C", 0.3333, 0.8333, 0.0724], ["C", 0.1667, 1.0, 0.0724], ["C", 0.3333, 0.3333, 0.0724], ["C", 0.5, 0.6667, 0.0724], ["C", 0.5, 0.1667, 0.0724], ["C", 0.6667, 0.5, 0.0724], ["C", 0.8333, 0.8333, 0.0724], ["C", 0.6667, 1.0, 0.0724], ["C", 0.8333, 0.3333, 0.0724], ["C", 0.0, 0.6667, 0.0724], ["C", 0.0, 0.1667, 0.0724], ["Si", 0.1667, 0.5, 0.1161], ["Si", 0.3333, 0.8333, 0.1161], ["Si", 0.1667, 1.0, 0.1161], ["Si", 0.3333, 0.3333, 0.1161], ["Si", 0.5, 0.6667, 0.1161], ["Si", 0.5, 0.1667, 0.1161], ["Si", 0.6667, 0.5, 0.1161], ["Si", 0.8333, 0.8333, 0.1161], ["Si", 0.6667, 1.0, 0.1161], ["Si", 0.8333, 0.3333, 0.1161], ["Si", 0.0, 0.6667, 0.1161], ["Si", 0.0, 0.1667, 0.1161], ["C", 0.1667, 0.6667, 0.1306], ["C", 0.3333, 0.0, 0.1306], ["C", 0.1667, 0.1667, 0.1306], ["C", 0.3333, 0.5, 0.1306], ["C", 0.5, 0.8333, 0.1306], ["C", 0.5, 0.3333, 0.1306], ["C", 0.6667, 0.6667, 0.1306], ["C", 0.8333, 0.0, 0.1306], ["C", 0.6667, 0.1667, 0.1306], ["C", 0.8333, 0.5, 0.1306], ["C", 0.0, 0.8333, 0.1306], ["C", 0.0, 0.3333, 0.1306], ["Si", 0.1667, 0.6667, 0.1741], ["Si", 0.3333, 0.0, 0.1741], ["Si", 0.1667, 0.1667, 0.1741], ["Si", 0.3333, 0.5, 0.1741], ["Si", 0.5, 0.8333, 0.1741], ["Si", 0.5, 0.3333, 0.1741], ["Si", 0.6667, 0.6667, 0.1741], ["Si", 0.8333, 0.0, 0.1741], ["Si", 0.6667, 0.1667, 0.1741], ["Si", 0.8333, 0.5, 0.1741], ["Si", 0.0, 0.8333, 0.1741], ["Si", 0.0, 0.3333, 0.1741], ["C", 1.0, 0.5, 0.1885], ["C", 0.1667, 0.8333, 0.1885], ["C", 0.0, 0.0, 0.1885], ["C", 0.1667, 0.3333, 0.1885], ["C", 0.3333, 0.6667, 0.1885], ["C", 0.3333, 0.1667, 0.1885], ["C", 0.5, 0.5, 0.1885], ["C", 0.6667, 0.8333, 0.1885], ["C", 0.5, 1.0, 0.1885], ["C", 0.6667, 0.3333, 0.1885], ["C", 0.8333, 0.6667, 0.1885], ["C", 0.8333, 0.1667, 0.1885], ["Si", 1.0, 0.5, 0.2321], ["Si", 0.1667, 0.8333, 0.2321], ["Si", 0.0, 0.0, 0.2321], ["Si", 0.1667, 0.3333, 0.2321], ["Si", 0.3333, 0.6667, 0.2321], ["Si", 0.3333, 0.1667, 0.2321], ["Si", 0.5, 0.5, 0.2321], ["Si", 0.6667, 0.8333, 0.2321], ["Si", 0.5, 1.0, 0.2321], ["Si", 0.6667, 0.3333, 0.2321], ["Si", 0.8333, 0.6667, 0.2321], ["Si", 0.8333, 0.1667, 0.2321], ["C", 0.1667, 0.6667, 0.2467], ["C", 0.3333, 0.0, 0.2467], ["C", 0.1667, 0.1667, 0.2467], ["C", 0.3333, 0.5, 0.2467], ["C", 0.5, 0.8333, 0.2467], ["C", 0.5, 0.3333, 0.2467], ["C", 0.6667, 0.6667, 0.2467], ["C", 0.8333, 0.0, 0.2467], ["C", 0.6667, 0.1667, 0.2467], ["C", 0.8333, 0.5, 0.2467], ["C", 0.0, 0.8333, 0.2467], ["C", 0.0, 0.3333, 0.2467], ["H", 0.1667, 0.6667, 0.2713], ["H", 0.3333, 0.0, 0.2713], ["H", 0.1667, 0.1667, 0.2713], ["H", 0.3333, 0.5, 0.2713], ["H", 0.5, 0.8333, 0.2713], ["H", 0.5, 0.3333, 0.2713], ["H", 0.6667, 0.6667, 0.2713], ["H", 0.8333, 0.0, 0.2713], ["H", 0.6667, 0.1667, 0.2713], ["H", 0.8333, 0.5, 0.2713], ["H", 0.0, 0.8333, 0.2713], ["H", 0.0, 0.3333, 0.2713], ["O", 0.0031, 0.009, 0.6695], ["O", 0.9094, 0.9717, 0.8532], ["O", 0.7459, 0.1986, 0.9013], ["Sc", 0.3594, 0.8712, 0.6982], ["O", 0.7345, 0.3435, 0.8532], ["O", 0.9059, 0.7884, 0.9095], ["Hf", 0.0058, 0.1555, 0.8249], ["O", 0.4274, 0.1832, 0.9071], ["O", 0.9509, 0.0225, 0.7898], ["Sc", 0.3271, 0.9932, 0.9353], ["Sc", 0.0378, 0.8988, 0.874], ["Sc", 0.1393, 0.7322, 0.7554], ["O", 0.1616, 0.148, 0.7173], ["O", 0.3178, 0.6442, 0.9619], ["Hf", 0.9207, 0.6244, 0.81], ["O", 0.0258, 0.3152, 0.7922], ["O", 0.4985, 0.2546, 0.7204], ["O", 0.1562, 0.327, 0.6708], ["O", 0.9915, 0.7213, 0.7232], ["Hf", 0.5652, 0.6592, 0.7061], ["O", 0.2403, 0.6884, 0.7226], ["O", 0.6497, 0.8098, 0.6713], ["O", 0.6524, 0.3373, 0.9618], ["O", 0.2221, 0.9114, 0.8514], ["O", 0.7908, 0.3564, 0.7233], ["O", 0.0162, 0.5386, 0.8352], ["Hf", 0.7296, 0.5185, 0.8682], ["O", 0.459, 0.9343, 0.9084], ["Hf", 0.2502, 0.0205, 0.811], ["O", 0.1838, 0.1401, 0.8363], ["O", 0.5979, 0.7262, 0.8793], ["O", 0.2566, 0.9491, 0.7335], ["O", 0.593, 0.7784, 0.7443], ["O", 0.4981, 0.4914, 0.6695], ["O", 0.082, 0.8215, 0.7937], ["O", 0.447, 0.1859, 0.8367], ["Hf", 0.6605, 0.043, 0.9298], ["O", 0.1677, 0.8178, 0.9054], ["Hf", 0.7178, 0.7437, 0.9266], ["Hf", 0.8808, 0.3175, 0.7594], ["O", 0.0957, 0.3525, 0.8518], ["O", 0.6902, 0.3574, 0.6688], ["O", 0.0145, 0.5119, 0.6719], ["O", 0.5005, 0.0153, 0.9631], ["O", 0.1589, 0.8367, 0.9629], ["O", 0.0322, 0.3261, 0.9115], ["O", 0.3417, 0.6891, 0.8404], ["Sc", 0.4788, 0.3801, 0.8121], ["O", 0.1532, 0.3075, 0.9616], ["O", 0.3595, 0.4982, 0.7165], ["Hf", 0.0847, 0.9292, 0.7049], ["O", 0.5065, 0.0141, 0.6672], ["O", 0.493, 0.5026, 0.9628], ["O", 0.9045, 0.5212, 0.8968], ["Hf", 0.7857, 0.9306, 0.7602], ["O", 0.3399, 0.6829, 0.6697], ["Hf", 0.1881, 0.5106, 0.6992], ["Sc", 0.6564, 0.1824, 0.6954], ["O", 0.9047, 0.9327, 0.7244], ["O", 0.6795, 0.5764, 0.7215], ["O", 0.286, 0.6227, 0.8948], ["Sc", 0.3202, 0.2247, 0.8758], ["O", 0.659, 0.8637, 0.808], ["O", 0.3278, 0.1651, 0.6679], ["O", 0.9607, 0.5319, 0.7725], ["Hf", 0.9181, 0.3504, 0.8764], ["O", 0.8879, 0.7041, 0.8507], ["O", 0.6754, 0.2143, 0.7831], ["O", 0.3513, 0.4728, 0.8204], ["O", 0.5269, 0.9557, 0.8478], ["O", 0.8309, 0.1631, 0.6722], ["Hf", 0.4582, 0.1162, 0.7526], ["O", 0.181, 0.8588, 0.6708], ["O", 0.3389, 0.4025, 0.9031], ["O", 0.7866, 0.9652, 0.9109], ["Hf", 0.5075, 0.3538, 0.9366], ["O", 0.83, 0.6766, 0.9614], ["Sc", 0.2291, 0.4849, 0.9312], ["Hf", 0.704, 0.916, 0.8527], ["O", 0.0416, 0.3478, 0.7258], ["O", 0.9937, 0.0026, 0.9631], ["Hf", 0.618, 0.1594, 0.828], ["O", 0.5083, 0.4334, 0.8589], ["Hf", 0.9788, 0.1486, 0.7045], ["Sc", 0.3619, 0.3081, 0.7001], ["O", 0.6516, 0.5326, 0.911], ["O", 0.5304, 0.0146, 0.7254], ["Hf", 0.8246, 0.5442, 0.702], ["O", 0.1252, 0.0914, 0.9005], ["O", 0.4106, 0.9778, 0.794], ["O", 0.0056, 0.5275, 0.9607], ["O", 0.3623, 0.2001, 0.7821], ["Hf", 0.3227, 0.8162, 0.8755], ["Hf", 0.0065, 0.1371, 0.93], ["Hf", 0.9939, 0.6728, 0.932], ["O", 0.6994, 0.5117, 0.8121], ["Hf", 0.1662, 0.5018, 0.814], ["O", 0.8096, 0.1456, 0.8418], ["Hf", 0.3995, 0.5516, 0.8669], ["Sc", 0.4458, 0.8107, 0.8017], ["O", 0.8494, 0.6784, 0.6677], ["O", 0.3428, 0.1714, 0.9628], ["O", 0.8289, 0.1497, 0.9613], ["O", 0.258, 0.6652, 0.7834], ["O", 0.8198, 0.1122, 0.7401], ["O", 0.6568, 0.8308, 0.9614]]}, "structure_after_r2scan": {"lattice_angstrom": [[9.228, 5.328, 0.0], [-9.228, 5.328, 0.0], [0.0, 0.0, 43.385]], "sites_fractional": [["Si", 0.0037, 0.5031, 0.6335], ["Si", 0.1708, 0.8381, 0.632], ["Si", 0.0019, 0.0017, 0.6313], ["Si", 0.1662, 0.3313, 0.6318], ["Si", 0.3372, 0.6708, 0.6312], ["Si", 0.3348, 0.1666, 0.6308], ["Si", 0.5022, 0.4982, 0.6317], ["Si", 0.6651, 0.8286, 0.6337], ["Si", 0.5025, 0.0032, 0.6296], ["Si", 0.6721, 0.3397, 0.6309], ["Si", 0.8373, 0.6698, 0.6305], ["Si", 0.8346, 0.166, 0.633], ["C", 0.1688, 0.6693, 0.618], ["C", 0.335, 0.0008, 0.6162], ["C", 0.1676, 0.1677, 0.6168], ["C", 0.3341, 0.5004, 0.6181], ["C", 0.5034, 0.8352, 0.6172], ["C", 0.5024, 0.3335, 0.6168], ["C", 0.6679, 0.6662, 0.6173], ["C", 0.8324, 0.9986, 0.6186], ["C", 0.6712, 0.1704, 0.6175], ["C", 0.8389, 0.5036, 0.6169], ["C", 0.0041, 0.8369, 0.6172], ["C", 0.0004, 0.334, 0.6184], ["Si", 0.1666, 0.6671, 0.5741], ["Si", 0.3331, 0.9998, 0.5733], ["Si", 0.1666, 0.1669, 0.5736], ["Si", 0.3332, 0.4998, 0.574], ["Si", 0.5007, 0.8333, 0.5737], ["Si", 0.5005, 0.3334, 0.5736], ["Si", 0.6666, 0.6665, 0.5739], ["Si", 0.8326, 0.9994, 0.5743], ["Si", 0.6679, 0.1676, 0.5737], ["Si", 0.8346, 0.5005, 0.5737], ["Si", 0.0011, 0.8342, 0.5737], ["Si", 0.9997, 0.3333, 0.5743], ["C", 0.1667, 0.5, 0.5592], ["C", 0.3333, 0.8333, 0.5592], ["C", 0.1667, 1.0, 0.5592], ["C", 0.3333, 0.3333, 0.5592], ["C", 0.5, 0.6667, 0.5592], ["C", 0.5, 0.1667, 0.5592], ["C", 0.6667, 0.5, 0.5592], ["C", 0.8333, 0.8333, 0.5592], ["C", 0.6667, 1.0, 0.5592], ["C", 0.8333, 0.3333, 0.5592], ["C", 0.0, 0.6667, 0.5592], ["C", 0.0, 0.1667, 0.5592], ["Si", 0.1667, 0.5, 0.5156], ["Si", 0.3333, 0.8333, 0.5156], ["Si", 0.1667, 1.0, 0.5156], ["Si", 0.3333, 0.3333, 0.5156], ["Si", 0.5, 0.6667, 0.5156], ["Si", 0.5, 0.1667, 0.5156], ["Si", 0.6667, 0.5, 0.5156], ["Si", 0.8333, 0.8333, 0.5156], ["Si", 0.6667, 1.0, 0.5156], ["Si", 0.8333, 0.3333, 0.5156], ["Si", 0.0, 0.6667, 0.5156], ["Si", 0.0, 0.1667, 0.5156], ["C", 0.1667, 0.6667, 0.501], ["C", 0.3333, 0.0, 0.501], ["C", 0.1667, 0.1667, 0.501], ["C", 0.3333, 0.5, 0.501], ["C", 0.5, 0.8333, 0.501], ["C", 0.5, 0.3333, 0.501], ["C", 0.6667, 0.6667, 0.501], ["C", 0.8333, 0.0, 0.501], ["C", 0.6667, 0.1667, 0.501], ["C", 0.8333, 0.5, 0.501], ["C", 0.0, 0.8333, 0.501], ["C", 0.0, 0.3333, 0.501], ["Si", 0.1667, 0.6667, 0.4575], ["Si", 0.3333, 0.0, 0.4575], ["Si", 0.1667, 0.1667, 0.4575], ["Si", 0.3333, 0.5, 0.4575], ["Si", 0.5, 0.8333, 0.4575], ["Si", 0.5, 0.3333, 0.4575], ["Si", 0.6667, 0.6667, 0.4575], ["Si", 0.8333, 0.0, 0.4575], ["Si", 0.6667, 0.1667, 0.4575], ["Si", 0.8333, 0.5, 0.4575], ["Si", 0.0, 0.8333, 0.4575], ["Si", 0.0, 0.3333, 0.4575], ["C", 1.0, 0.5, 0.4432], ["C", 0.1667, 0.8333, 0.4432], ["C", 0.0, 0.0, 0.4432], ["C", 0.1667, 0.3333, 0.4432], ["C", 0.3333, 0.6667, 0.4432], ["C", 0.3333, 0.1667, 0.4432], ["C", 0.5, 0.5, 0.4432], ["C", 0.6667, 0.8333, 0.4432], ["C", 0.5, 1.0, 0.4432], ["C", 0.6667, 0.3333, 0.4432], ["C", 0.8333, 0.6667, 0.4432], ["C", 0.8333, 0.1667, 0.4432], ["Si", 1.0, 0.5, 0.3995], ["Si", 0.1667, 0.8333, 0.3995], ["Si", 0.0, 0.0, 0.3995], ["Si", 0.1667, 0.3333, 0.3995], ["Si", 0.3333, 0.6667, 0.3995], ["Si", 0.3333, 0.1667, 0.3995], ["Si", 0.5, 0.5, 0.3995], ["Si", 0.6667, 0.8333, 0.3995], ["Si", 0.5, 1.0, 0.3995], ["Si", 0.6667, 0.3333, 0.3995], ["Si", 0.8333, 0.6667, 0.3995], ["Si", 0.8333, 0.1667, 0.3995], ["C", 0.1667, 0.6667, 0.385], ["C", 0.3333, 0.0, 0.385], ["C", 0.1667, 0.1667, 0.385], ["C", 0.3333, 0.5, 0.385], ["C", 0.5, 0.8333, 0.385], ["C", 0.5, 0.3333, 0.385], ["C", 0.6667, 0.6667, 0.385], ["C", 0.8333, 0.0, 0.385], ["C", 0.6667, 0.1667, 0.385], ["C", 0.8333, 0.5, 0.385], ["C", 0.0, 0.8333, 0.385], ["C", 0.0, 0.3333, 0.385], ["H", 0.1667, 0.6667, 0.3603], ["H", 0.3333, 0.0, 0.3603], ["H", 0.1667, 0.1667, 0.3603], ["H", 0.3333, 0.5, 0.3603], ["H", 0.5, 0.8333, 0.3603], ["H", 0.5, 0.3333, 0.3603], ["H", 0.6667, 0.6667, 0.3603], ["H", 0.8333, 0.0, 0.3603], ["H", 0.6667, 0.1667, 0.3603], ["H", 0.8333, 0.5, 0.3603], ["H", 0.0, 0.8333, 0.3603], ["H", 0.0, 0.3333, 0.3603], ["Si", 0.9991, 0.5018, 0.9989], ["Si", 0.1636, 0.831, 0.001], ["Si", 0.9969, 0.9965, 0.0007], ["Si", 0.1631, 0.3257, 0.9999], ["Si", 0.3275, 0.6611, 0.9989], ["Si", 0.3318, 0.1649, 0.0007], ["Si", 0.4954, 0.4993, 0.0005], ["Si", 0.6623, 0.8312, 0.9996], ["Si", 0.4987, 0.0, 0.0009], ["Si", 0.6641, 0.333, 0.9996], ["Si", 0.8301, 0.6655, 0.0003], ["Si", 0.832, 0.1629, 0.9994], ["C", 0.1648, 0.6654, 0.0146], ["C", 0.3314, 0.9983, 0.0147], ["C", 0.1645, 0.1624, 0.0149], ["C", 0.3285, 0.4956, 0.0144], ["C", 0.4961, 0.8307, 0.0136], ["C", 0.498, 0.333, 0.0147], ["C", 0.6638, 0.6657, 0.0141], ["C", 0.8301, 0.9969, 0.0146], ["C", 0.6669, 0.1669, 0.0139], ["C", 0.8313, 0.499, 0.0138], ["C", 0.9969, 0.8306, 0.0148], ["C", 0.9981, 0.3324, 0.0129], ["Si", 0.1664, 0.6663, 0.0579], ["Si", 0.3329, 0.9995, 0.0582], ["Si", 0.1665, 0.166, 0.0582], ["Si", 0.3321, 0.4989, 0.0579], ["Si", 0.4991, 0.8326, 0.0576], ["Si", 0.4996, 0.3333, 0.058], ["Si", 0.6663, 0.6666, 0.0579], ["Si", 0.8325, 0.9993, 0.058], ["Si", 0.6671, 0.167, 0.0578], ["Si", 0.8331, 0.4998, 0.0577], ["Si", 0.9993, 0.8327, 0.0582], ["Si", 0.9997, 0.3334, 0.0574], ["C", 0.1667, 0.5, 0.0724], ["C", 0.3333, 0.8333, 0.0724], ["C", 0.1667, 1.0, 0.0724], ["C", 0.3333, 0.3333, 0.0724], ["C", 0.5, 0.6667, 0.0724], ["C", 0.5, 0.1667, 0.0724], ["C", 0.6667, 0.5, 0.0724], ["C", 0.8333, 0.8333, 0.0724], ["C", 0.6667, 1.0, 0.0724], ["C", 0.8333, 0.3333, 0.0724], ["C", 0.0, 0.6667, 0.0724], ["C", 0.0, 0.1667, 0.0724], ["Si", 0.1667, 0.5, 0.1161], ["Si", 0.3333, 0.8333, 0.1161], ["Si", 0.1667, 1.0, 0.1161], ["Si", 0.3333, 0.3333, 0.1161], ["Si", 0.5, 0.6667, 0.1161], ["Si", 0.5, 0.1667, 0.1161], ["Si", 0.6667, 0.5, 0.1161], ["Si", 0.8333, 0.8333, 0.1161], ["Si", 0.6667, 1.0, 0.1161], ["Si", 0.8333, 0.3333, 0.1161], ["Si", 0.0, 0.6667, 0.1161], ["Si", 0.0, 0.1667, 0.1161], ["C", 0.1667, 0.6667, 0.1306], ["C", 0.3333, 0.0, 0.1306], ["C", 0.1667, 0.1667, 0.1306], ["C", 0.3333, 0.5, 0.1306], ["C", 0.5, 0.8333, 0.1306], ["C", 0.5, 0.3333, 0.1306], ["C", 0.6667, 0.6667, 0.1306], ["C", 0.8333, 0.0, 0.1306], ["C", 0.6667, 0.1667, 0.1306], ["C", 0.8333, 0.5, 0.1306], ["C", 0.0, 0.8333, 0.1306], ["C", 0.0, 0.3333, 0.1306], ["Si", 0.1667, 0.6667, 0.1741], ["Si", 0.3333, 0.0, 0.1741], ["Si", 0.1667, 0.1667, 0.1741], ["Si", 0.3333, 0.5, 0.1741], ["Si", 0.5, 0.8333, 0.1741], ["Si", 0.5, 0.3333, 0.1741], ["Si", 0.6667, 0.6667, 0.1741], ["Si", 0.8333, 0.0, 0.1741], ["Si", 0.6667, 0.1667, 0.1741], ["Si", 0.8333, 0.5, 0.1741], ["Si", 0.0, 0.8333, 0.1741], ["Si", 0.0, 0.3333, 0.1741], ["C", 1.0, 0.5, 0.1885], ["C", 0.1667, 0.8333, 0.1885], ["C", 0.0, 0.0, 0.1885], ["C", 0.1667, 0.3333, 0.1885], ["C", 0.3333, 0.6667, 0.1885], ["C", 0.3333, 0.1667, 0.1885], ["C", 0.5, 0.5, 0.1885], ["C", 0.6667, 0.8333, 0.1885], ["C", 0.5, 1.0, 0.1885], ["C", 0.6667, 0.3333, 0.1885], ["C", 0.8333, 0.6667, 0.1885], ["C", 0.8333, 0.1667, 0.1885], ["Si", 1.0, 0.5, 0.2321], ["Si", 0.1667, 0.8333, 0.2321], ["Si", 0.0, 0.0, 0.2321], ["Si", 0.1667, 0.3333, 0.2321], ["Si", 0.3333, 0.6667, 0.2321], ["Si", 0.3333, 0.1667, 0.2321], ["Si", 0.5, 0.5, 0.2321], ["Si", 0.6667, 0.8333, 0.2321], ["Si", 0.5, 1.0, 0.2321], ["Si", 0.6667, 0.3333, 0.2321], ["Si", 0.8333, 0.6667, 0.2321], ["Si", 0.8333, 0.1667, 0.2321], ["C", 0.1667, 0.6667, 0.2467], ["C", 0.3333, 0.0, 0.2467], ["C", 0.1667, 0.1667, 0.2467], ["C", 0.3333, 0.5, 0.2467], ["C", 0.5, 0.8333, 0.2467], ["C", 0.5, 0.3333, 0.2467], ["C", 0.6667, 0.6667, 0.2467], ["C", 0.8333, 0.0, 0.2467], ["C", 0.6667, 0.1667, 0.2467], ["C", 0.8333, 0.5, 0.2467], ["C", 0.0, 0.8333, 0.2467], ["C", 0.0, 0.3333, 0.2467], ["H", 0.1667, 0.6667, 0.2713], ["H", 0.3333, 0.0, 0.2713], ["H", 0.1667, 0.1667, 0.2713], ["H", 0.3333, 0.5, 0.2713], ["H", 0.5, 0.8333, 0.2713], ["H", 0.5, 0.3333, 0.2713], ["H", 0.6667, 0.6667, 0.2713], ["H", 0.8333, 0.0, 0.2713], ["H", 0.6667, 0.1667, 0.2713], ["H", 0.8333, 0.5, 0.2713], ["H", 0.0, 0.8333, 0.2713], ["H", 0.0, 0.3333, 0.2713], ["O", 0.0048, 0.0059, 0.6694], ["O", 0.9136, 0.9637, 0.8533], ["O", 0.7564, 0.1839, 0.9009], ["Sc", 0.3608, 0.8654, 0.6978], ["O", 0.7372, 0.3334, 0.8546], ["O", 0.9118, 0.7825, 0.9099], ["Hf", 0.0101, 0.1472, 0.8249], ["O", 0.4329, 0.1767, 0.9073], ["O", 0.9558, 0.0142, 0.7898], ["Sc", 0.3307, 0.9864, 0.9351], ["Sc", 0.0422, 0.892, 0.8741], ["Sc", 0.1422, 0.7268, 0.7553], ["O", 0.1645, 0.1449, 0.7171], ["O", 0.3153, 0.6422, 0.9619], ["Hf", 0.9265, 0.618, 0.8107], ["O", 0.0284, 0.3066, 0.7922], ["O", 0.5015, 0.2444, 0.7202], ["O", 0.1568, 0.3245, 0.6705], ["O", 0.9955, 0.7167, 0.7231], ["Hf", 0.5708, 0.6541, 0.7054], ["O", 0.2416, 0.6826, 0.7226], ["O", 0.6502, 0.8064, 0.6712], ["O", 0.6522, 0.3356, 0.9619], ["O", 0.2289, 0.9068, 0.8518], ["O", 0.7941, 0.3507, 0.7233], ["O", 0.0204, 0.5302, 0.8357], ["Hf", 0.7339, 0.5103, 0.8687], ["O", 0.4635, 0.9276, 0.9082], ["Hf", 0.2552, 0.0131, 0.8109], ["O", 0.1881, 0.1318, 0.8364], ["O", 0.6007, 0.7175, 0.8784], ["O", 0.2609, 0.9442, 0.7331], ["O", 0.5984, 0.7709, 0.7443], ["O", 0.4998, 0.4881, 0.6692], ["O", 0.0862, 0.8144, 0.7942], ["O", 0.4522, 0.1781, 0.8364], ["Hf", 0.6634, 0.0313, 0.9303], ["O", 0.1729, 0.8089, 0.9055], ["Hf", 0.725, 0.7376, 0.9276], ["Hf", 0.8852, 0.3114, 0.759], ["O", 0.1028, 0.3457, 0.8519], ["O", 0.6907, 0.3533, 0.6687], ["O", 0.0141, 0.5092, 0.6718], ["O", 0.5019, 0.0104, 0.9629], ["O", 0.1601, 0.8331, 0.9629], ["O", 0.0419, 0.3243, 0.9117], ["O", 0.3451, 0.6805, 0.84], ["Sc", 0.4833, 0.3731, 0.8119], ["O", 0.1556, 0.3036, 0.9619], ["O", 0.3635, 0.4951, 0.7161], ["Hf", 0.0889, 0.9259, 0.7044], ["O", 0.5053, 0.0114, 0.6672], ["O", 0.4916, 0.5002, 0.9623], ["O", 0.9095, 0.5138, 0.8972], ["Hf", 0.7914, 0.9234, 0.7598], ["O", 0.3385, 0.6788, 0.6694], ["Hf", 0.1917, 0.5058, 0.6988], ["Sc", 0.6565, 0.178, 0.695], ["O", 0.9083, 0.9262, 0.7239], ["O", 0.6814, 0.5665, 0.7206], ["O", 0.2918, 0.615, 0.8948], ["Sc", 0.3254, 0.2162, 0.8756], ["O", 0.6627, 0.8519, 0.8082], ["O", 0.329, 0.1619, 0.6678], ["O", 0.9664, 0.5252, 0.773], ["Hf", 0.9255, 0.3448, 0.877], ["O", 0.8945, 0.6961, 0.8515], ["O", 0.6787, 0.206, 0.7834], ["O", 0.355, 0.4642, 0.8201], ["O", 0.5316, 0.9482, 0.8476], ["O", 0.8324, 0.1605, 0.672], ["Hf", 0.4646, 0.1087, 0.7529], ["O", 0.1821, 0.8543, 0.6706], ["O", 0.3468, 0.3953, 0.9036], ["O", 0.7932, 0.9561, 0.9115], ["Hf", 0.5054, 0.3486, 0.9367], ["O", 0.8318, 0.6729, 0.9617], ["Sc", 0.239, 0.4804, 0.9317], ["Hf", 0.7079, 0.9079, 0.8525], ["O", 0.0445, 0.3438, 0.7256], ["O", 0.9945, 0.9981, 0.9632], ["Hf", 0.6245, 0.1533, 0.8286], ["O", 0.5108, 0.4233, 0.8588], ["Hf", 0.9811, 0.1439, 0.704], ["Sc", 0.3675, 0.304, 0.7001], ["O", 0.6566, 0.5268, 0.9112], ["O", 0.535, 0.0076, 0.7253], ["Hf", 0.8313, 0.5392, 0.7011], ["O", 0.1292, 0.0858, 0.9008], ["O", 0.4104, 0.9652, 0.7935], ["O", 0.003, 0.522, 0.9613], ["O", 0.3676, 0.1925, 0.7822], ["Hf", 0.3281, 0.8089, 0.8755], ["Hf", 0.0092, 0.1319, 0.93], ["Hf", 0.9981, 0.6676, 0.9326], ["O", 0.7056, 0.503, 0.8135], ["Hf", 0.1687, 0.4928, 0.8136], ["O", 0.815, 0.1377, 0.8411], ["Hf", 0.4022, 0.5428, 0.8665], ["Sc", 0.4498, 0.8004, 0.801], ["O", 0.8498, 0.6749, 0.6678], ["O", 0.3429, 0.1662, 0.9626], ["O", 0.8298, 0.1462, 0.9614], ["O", 0.2623, 0.6556, 0.783], ["O", 0.8256, 0.1062, 0.7406], ["O", 0.6578, 0.8282, 0.9612]]}, "definitions": "The barrier for holes is the channel's valence edge less the insulator's, and that for electrons is the insulator's conduction edge less the channel's. By our own rule, the glass's valence edge passes over one filled level for every 20 anions, which in oxides usually puts it 0.2 to 0.7 eV under the highest, and with nitrogen can put it further. Its conduction edge passes over up to as many empty levels that are spread over fewer than ten atoms.", "run_times": ["r²SCAN and HSE06 on the channel's crystal (8 atoms): 8 s on 16 vCPUs (Intel Xeon).", "melt, quench and vibrations of the glass with PET-MAD, 6 runs (97 atoms): 1,925 to 2,149 s each on 4 vCPUs (AMD EPYC).", "r²SCAN relaxation of the glass in the DFT code, 6 runs (97 atoms): 108 to 354 s each on 16 vCPUs (AMD EPYC, Intel Xeon).", "levels of the glass in the DFT code, once with HSE06 and twice with dielectric-dependent PBE0, 6 runs (97 atoms): 325 to 1,279 s each on 16 vCPUs (AMD EPYC, Intel Xeon).", "melt and quench of the insulator on the channel with PET-MAD, 10 runs (274 atoms): 1,068 to 1,601 s each on 16 vCPUs (AMD EPYC).", "r²SCAN relaxation of the stack in the DFT code, 10 runs (370 atoms): 255 to 606 s each on 16 vCPUs (Intel Xeon)."]}